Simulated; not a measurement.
{"material": "amorphous Si₉₅Al₅ oxide", "family": "silicate glasses and oxynitrides", "design": {"base": "Si", "second": "Al", "second_percent": 5, "third": null, "third_percent": 0, "fourth": null, "fourth_percent": 0, "nitrogen": 0}, "nominal_atomic_percent": {"Al": 1.68, "O": 66.39, "Si": 31.93}, "method": "One cell of this glass, which learned potentials quenched from the melt and DFT then relaxed. One cell's values scatter about the glass's. Springs kept the hot anions from pairing. So fast a quench leaves more disorder than a real glass has, and the composition may really crystallise or unmix. VASP then calculated the cells in r²SCAN+rVV10 at one k-point, without spin. A cell counts as relaxed if no force is over 0.15 eV/Å. A learned potential proposes how the ions follow a strain or a field, and directions in which it slides are pinned. That can leave one cell's modulus a fifth too high. The moduli are Voigt's averages, an upper bound. Neighbours are counted within 1.32 times the cation's usual distance to its three nearest anions, and their means are over the cations. The mean bond length averages each kind of bond's median. The formation energy is from the elements' crystals and molecules, whose runs had their own cutoff and k-meshes, with no correction. The electrons' responses are plain r²SCAN's. The spectrum is of independent electrons on a finer mesh, with the empty bands raised by HSE06's shift. Tauc's line is fitted where α is 30,000 to 200,000 per cm, and no gap is given where it ends well below the cells' lowest transitions. The index is at 633 nm, from ε∞ in a finite field, with that spectrum's dispersion.", "check_against_measurements": {"summary": "Against measurements on dense films and bulk glasses of oxides and oxynitrides, this method's mean error, and its root-mean-square error in a change, were: density 1% low and 5% (45 cases); Young's modulus 18% low and 21% (29 cases); index 1% high and 3% (34 cases); dielectric constant κ 3% low and 37% (76 cases); Tauc gap 13% low and 23% (31 cases, and 1 with no value). Over amorphous materials of all sorts, they were 1% high and 2% for 50 bond lengths, and 1% high and 13% for 53 coordination numbers. No formation energy or thermal conductivity was compared.", "properties": {"density": {"bar": "met", "least_change_taken_as_resolved": "12%"}, "Young's modulus": {"bar": "missed, with an error in a change of 21% (23% among films), against a bar of 11% and 64% for predicting no change", "least_change_taken_as_resolved": "26%"}, "refractive index": {"bar": "missed, with an error in a change of 4.1% among films, against a bar of 3.5% and 19% for predicting no change", "least_change_taken_as_resolved": "7%"}, "dielectric constant κ": {"bar": "missed, with an error in a change of 37% (45% among films), against a bar of 15% and 90% for predicting no change", "least_change_taken_as_resolved": "57%"}, "Tauc gap": {"bar": "missed, with an error in a change of 23%, against a bar of 9% and 39% for predicting no change", "least_change_taken_as_resolved": "26%"}, "mean bond length": {"bar": "missed, with an error in a change of 2.7% among films, against a bar of 2% and 22% for predicting no change", "least_change_taken_as_resolved": "4%"}, "mean coordination number": {"bar": "missed, with an error in a change of 13% (15% among films), against a bar of 10% and 69% for predicting no change", "least_change_taken_as_resolved": "17%"}}}, "atoms_in_the_cell": {"Al": 2, "O": 67, "Si": 32}, "density_g_per_cm3": 2.222, "youngs_modulus_gpa": 66.37, "mean_coordination": 4.0, "mean_bond_length_angstrom": 1.626, "formation_energy_ev_per_atom": -2.974, "static_dielectric_constant": 3.82, "refractive_index": 1.462, "tauc_gap_ev": 7.55, "bulk_modulus_gpa": 37.071, "shear_modulus_gpa": 27.617, "electronic_dielectric_constant": 2.116, "hse06_gap_between_levels_at_gamma_ev": 7.043, "failures": [], "structure_from_the_learned_potential": {"cubic_cell_side_angstrom": 11.49, "positions_angstrom": {"Al": [[4.076, 1.032, 6.959], [1.211, 10.819, 2.427]], "O": [[1.135, 10.547, 7.204], [8.916, 1.764, 5.093], [5.282, 6.946, 6.736], [10.252, 5.103, 8.508], [7.569, 6.542, 5.138], [2.838, 6.068, 3.328], [0.625, 4.457, 10.854], [8.115, 8.601, 6.58], [10.96, 2.709, 3.923], [0.635, 6.521, 7.236], [4.386, 11.342, 5.762], [1.255, 2.041, 10.477], [1.358, 0.873, 3.244], [10.226, 0.427, 10.456], [0.77, 5.727, 4.682], [6.32, 7.188, 11.384], [1.808, 3.61, 3.452], [9.732, 6.69, 6.534], [1.22, 10.995, 9.725], [10.969, 9.465, 10.963], [10.444, 3.515, 6.42], [6.014, 4.605, 6.018], [10.538, 10.239, 5.589], [0.857, 3.56, 8.347], [10.036, 2.495, 8.83], [5.261, 4.887, 10.801], [7.046, 3.12, 3.817], [9.589, 8.192, 4.348], [4.666, 6.275, 1.564], [2.67, 10.086, 1.856], [3.031, 3.901, 9.786], [4.734, 4.213, 3.187], [4.854, 2.269, 10.707], [0.744, 0.096, 0.677], [3.614, 4.946, 6.984], [0.434, 2.541, 1.505], [2.919, 1.913, 0.998], [3.499, 10.128, 8.688], [4.328, 2.559, 6.28], [11.273, 6.901, 11.41], [7.565, 11.065, 6.842], [5.25, 6.538, 4.177], [5.222, 9.164, 1.267], [3.879, 8.21, 10.813], [0.778, 5.489, 1.884], [7.994, 0.999, 8.965], [5.491, 0.376, 8.265], [6.546, 0.688, 4.393], [3.411, 6.864, 8.696], [5.784, 9.718, 10.179], [6.926, 2.049, 6.607], [11.4, 1.158, 5.992], [10.227, 11.432, 7.943], [2.717, 0.968, 8.006], [6.694, 4.691, 1.506], [10.461, 7.679, 8.986], [2.33, 6.264, 11.23], [0.621, 8.262, 5.124], [11.463, 9.814, 3.102], [5.329, 3.633, 8.483], [2.75, 7.194, 6.061], [6.244, 9.657, 5.038], [4.726, 10.811, 3.206], [4.607, 0.047, 0.662], [5.805, 9.346, 7.649], [5.553, 2.259, 1.736], [1.418, 8.176, 9.754]], "Si": [[1.386, 1.689, 0.543], [0.811, 2.377, 3.096], [11.221, 11.191, 6.676], [11.377, 8.049, 10.277], [4.244, 10.367, 1.753], [5.115, 10.229, 8.784], [2.765, 7.345, 10.094], [4.377, 5.789, 3.071], [10.415, 2.284, 5.364], [1.476, 3.523, 9.831], [6.054, 6.159, 5.524], [0.881, 5.76, 0.29], [5.436, 11.011, 4.602], [10.623, 6.53, 7.843], [6.91, 9.625, 6.507], [1.495, 5.196, 3.328], [10.765, 3.661, 7.996], [6.074, 3.551, 2.569], [7.322, 1.963, 4.963], [8.762, 7.522, 5.579], [5.373, 8.543, 11.281], [9.626, 0.961, 9.043], [5.814, 5.751, 0.558], [4.625, 3.68, 9.937], [4.85, 3.901, 6.928], [2.138, 11.024, 8.404], [4.503, 1.642, 0.669], [3.747, 6.547, 7.151], [0.013, 10.969, 10.767], [1.186, 6.903, 5.748], [10.932, 9.138, 4.456], [7.031, 0.828, 7.683]]}}, "structure_relaxed_by_dft": {"cubic_cell_side_angstrom": 11.479, "positions_angstrom": {"Al": [[4.054, 1.029, 6.948], [1.215, 10.804, 2.42]], "O": [[1.13, 10.528, 7.201], [8.906, 1.745, 5.092], [5.29, 6.937, 6.736], [10.24, 5.104, 8.497], [7.571, 6.521, 5.13], [2.835, 6.067, 3.322], [0.63, 4.449, 10.836], [8.093, 8.588, 6.567], [10.956, 2.693, 3.92], [0.643, 6.518, 7.239], [4.368, 11.315, 5.77], [1.261, 2.033, 10.46], [1.373, 0.867, 3.232], [10.218, 0.439, 10.464], [0.776, 5.717, 4.689], [6.332, 7.184, 11.37], [1.817, 3.603, 3.456], [9.734, 6.707, 6.526], [1.214, 10.982, 9.723], [10.959, 9.458, 10.968], [10.427, 3.515, 6.405], [6.007, 4.596, 6.002], [10.515, 10.219, 5.595], [0.858, 3.56, 8.325], [10.032, 2.49, 8.814], [5.247, 4.888, 10.79], [7.044, 3.115, 3.811], [9.57, 8.187, 4.331], [4.667, 6.275, 1.558], [2.663, 10.053, 1.839], [3.034, 3.896, 9.768], [4.731, 4.213, 3.181], [4.861, 2.262, 10.686], [0.752, 0.101, 0.683], [3.608, 4.946, 6.967], [0.439, 2.545, 1.504], [2.926, 1.934, 0.995], [3.491, 10.118, 8.691], [4.32, 2.551, 6.265], [11.261, 6.886, 11.398], [7.542, 11.059, 6.835], [5.248, 6.539, 4.174], [5.234, 9.158, 1.273], [3.89, 8.202, 10.809], [0.78, 5.471, 1.884], [7.983, 0.991, 8.965], [5.476, 0.381, 8.258], [6.52, 0.691, 4.401], [3.415, 6.859, 8.692], [5.788, 9.715, 10.17], [6.922, 2.058, 6.609], [11.385, 1.15, 5.999], [10.212, 11.41, 7.95], [2.705, 0.972, 8.007], [6.693, 4.689, 1.504], [10.454, 7.686, 8.977], [2.333, 6.254, 11.227], [0.617, 8.256, 5.118], [11.448, 9.815, 3.1], [5.33, 3.633, 8.467], [2.756, 7.202, 6.055], [6.228, 9.645, 5.024], [4.697, 10.821, 3.198], [4.591, 0.041, 0.649], [5.79, 9.34, 7.642], [5.549, 2.255, 1.732], [1.422, 8.172, 9.758]], "Si": [[1.392, 1.694, 0.54], [0.82, 2.371, 3.093], [11.203, 11.172, 6.681], [11.366, 8.044, 10.274], [4.237, 10.352, 1.745], [5.107, 10.225, 8.78], [2.77, 7.338, 10.093], [4.375, 5.791, 3.066], [10.403, 2.274, 5.359], [1.479, 3.514, 9.81], [6.053, 6.151, 5.517], [0.881, 5.747, 0.292], [5.41, 10.999, 4.597], [10.617, 6.533, 7.839], [6.891, 9.617, 6.496], [1.495, 5.189, 3.33], [10.753, 3.662, 7.98], [6.073, 3.546, 2.563], [7.313, 1.961, 4.961], [8.752, 7.516, 5.566], [5.386, 8.538, 11.273], [9.615, 0.96, 9.046], [5.819, 5.749, 0.553], [4.627, 3.677, 9.922], [4.84, 3.894, 6.913], [2.131, 11.012, 8.402], [4.506, 1.639, 0.66], [3.749, 6.547, 7.146], [0.012, 10.963, 10.771], [1.191, 6.902, 5.748], [10.915, 9.131, 4.45], [7.017, 0.833, 7.681]]}}, "run_times": ["melt and quench on the learned potential PET-MAD-S 1.6 (with VASP's single points, to correct its pressure), 5 runs (101 atoms): 6,419 to 7,019 s each on 4 vCPUs (AMD EPYC).", "r²SCAN+rVV10 relaxation in VASP, 6 runs (99 to 101 atoms): 194 to 413 s each on 16 vCPUs (AMD EPYC, Intel Xeon).", "r²SCAN response to a field in VASP, 4 runs (101 atoms): 1,042 to 2,317 s each on 16 vCPUs (AMD EPYC).", "r²SCAN+rVV10 force constants in VASP, 4 runs (101 atoms): 458 to 808 s each on 16 vCPUs (AMD EPYC, Intel Xeon).", "r²SCAN+rVV10 elastic constants in VASP, 6 runs (99 to 101 atoms): 796 to 1,124 s each on 16 vCPUs (AMD EPYC).", "HSE06 levels in VASP, 4 runs (101 atoms): 151 to 207 s each on 16 vCPUs (AMD EPYC).", "r²SCAN optical spectrum in VASP, 4 runs (101 atoms): 514 to 1,076 s each on 16 vCPUs (AMD EPYC).", "r²SCAN response to a field in VASP (again, by damped steps, as the Born charges had missed their sum rule), 3 runs (101 atoms): 1,732 to 3,153 s each on 16 vCPUs (AMD EPYC, Intel Xeon).", "melt and quench on the learned potential PET-MAD-S 1.6 (99 atoms): 9,451 s on 4 vCPUs (AMD EPYC)."]}